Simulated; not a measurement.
{"formula": "NiCrSbO6", "space_group": "P4_2nm", "property": "Mössbauer parameters", "of": {"nucleus": "121Sb"}, "method": {"name": "r²SCAN", "program": "dft", "known_error": "In our tests its isomer shifts missed 16 measured ones by 0.5 mm/s on average, and its quadrupole couplings missed 83 measured ones of various elements, three of them Sb's, by 10% in the median."}, "notes": ["The parameters are for atoms at rest. Velocities are for the γ ray of 37.13 keV. They are calculated without the U, on the structure and in the magnetic order that r²SCAN+U gave. The coupling is eQVzz, for the ground level's tabulated quadrupole moment Q of −543 mb (Stone, IAEA, INDC(NDS)-0833, 2021).", "The hyperfine field rests on the calculated magnetic order, leaves out its orbital and dipolar parts, and isn't given as a value. At Sb in Pd₂MnSb it was 15% too large (Phys. Rev. C 13, OSTI 7362589).", "The isomer shift is against InSb, from the density at the nucleus by a straight line that is fitted to the measured shifts of 16 sites. In our tests that line put InSb itself at +0.47 mm/s, and not at zero. How well it ranks similar crystals hasn't been tested.", "Spin–orbit coupling is left out, which can move the gradients at and beside Sb. In our tests it moved some heavy elements' by next to nothing, and Bi's in Bi₂Se₃ by over half.", "The gradients are those of the magnetic state, whose order, uneven filling of the orbitals or slight distortion can give a site a gradient or an asymmetry that the structure's symmetry forbids.", "Where the asymmetry is near 1, the signs and Vzz's axis say little.", "The remaining notes are on the crystal's structure and ground state.", "In our tests on oxides, the gap in r²SCAN with a U missed measured ones by 0.5 eV on average, and was about as often too wide as too narrow.", "r²SCAN+U can choose the wrong magnetic order, or give one to a crystal that really has none."], "caution": "The crystal's structure or ground state is in some doubt; see the notes after the results.", "structure": {"cell": {"a": 4.518, "c": 9.051}, "sites": [["Ni", "2a", 0, 0, 0], ["Cr", "2a", 0, 0, 0.3359], ["Sb", "2a", 0, 0, 0.6671], ["O", "4c", 0.1902, 0.1902, 0.4921], ["O", "4c", 0.1942, 0.1942, 0.1741], ["O", "4c", 0.2109, 0.2109, 0.8299]], "relaxed_in": "r²SCAN+U (U = 2.4 eV on Ni and 1 eV on Cr)", "starting_structure": "a calculated one from the Alexandria database"}, "values": {"sites": {"Sb": {"isomer_shift_mm_per_s": 7.74, "quadrupole_coupling_mm_per_s": 2.85, "Vzz_1e21_V_per_m2": 6.49, "asymmetry": 0.98, "contact_hyperfine_field_T": null}}}, "ground_state": {"method": "r²SCAN+U", "program": "dft", "energy_above_hull_meV_per_atom": 122, "magnetic_order": "antiferromagnetic"}, "notes_on_the_results": {"notes": ["At Sb the asymmetry is so near 1 that the quadrupole coupling and Vzz have no sign.", "At Sb the calculation gives a contact hyperfine field of size 23.2 T.", "By Löwdin's projections, Sb's valence shell holds 1.00 s and 1.74 p electrons, of which the p orbital along the axis of Vzz holds 0.57 electrons, and the two across it 0.58 each on average. These counts move charge from anions to cations, so they compare only between sites with like neighbours, and to about 0.03 electron. In our tests an imbalance of under 0.2 electron followed the gradient poorly. In a few test crystals an s electron was worth about −19 mm/s of shift, and a p electron +1.", "The remaining notes are on the crystal's structure and ground state.", "The electrons with a U may settle in several states, and this is the lowest that a search found in this cell.", "The ground state's band edges weren't searched for again with spin–orbit coupling, so its gap with that may be too wide."]}, "run_times": {"this_property": ["r²SCAN single point (36 atoms, 32 k-points, spin-polarised): 3.3 min on 4 vCPUs (Intel Xeon).", "r²SCAN single point, 2 runs (36 atoms, 243 k-points, spin-polarised): 3.5 to 4.0 min each on 16 vCPUs (Intel Xeon).", "r²SCAN single point with electric field gradients, 2 runs (36 atoms, spin-polarised): 1.7 min (147 k-points) and 4.6 min (256 k-points) on 16 vCPUs (Intel Xeon).", "Together these used 3.9 vCPU-hours."]}}